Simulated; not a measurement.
{"formula": "C17H15NO", "space_group": "P-1", "property": "electric field gradients and quadrupole couplings", "method": {"name": "r²SCAN+rVV10", "program": "dft", "known_error": "In our tests on 74 crystals, 83 quadrupole couplings of various elements lay typically 10% from the measured ones, and within 25% four times in five, though small ones can be far off."}, "notes": ["The gradients are for atoms at rest. Vzz is the tensor's principal value of largest size. A coupling is the size of eQVzz/h, for the isotope's tabulated quadrupole moment Q (Stone, IAEA, INDC(NDS)-0833, 2021). A site's number counts its element's sites in the structure's order.", "Our tests had no ²H, and no ¹⁴N in a molecule. Where water or a CH₃, NH₃ or NH₄ group turns, a measured coupling is an average, and can be far smaller.", "The remaining notes are on the crystal's structure and ground state.", "In a crystal of molecules, the gap in r²SCAN+rVV10 was typically 35 to 45% narrower than by G₀W₀ in our tests."], "caution": "Some of these results are doubtful; see the notes after them.", "structure": {"cell": {"a": 7.135, "b": 7.53, "c": 11.716, "alpha": 86.14, "beta": 76.63, "gamma": 84.79}, "sites": [["C", "2i", 0.0254, 0.4234, 0.3445], ["C", "2i", 0.0217, 0.9002, 0.7482], ["C", "2i", 0.0477, 0.6791, 0.06], ["C", "2i", 0.0576, 0.0685, 0.7953], ["C", "2i", 0.0682, 0.8497, 0.1153], ["C", "2i", 0.1543, 0.1316, 0.277], ["C", "2i", 0.1519, 0.6079, 0.6778], ["C", "2i", 0.1779, 0.2928, 0.3215], ["C", "2i", 0.1743, 0.767, 0.7243], ["C", "2i", 0.2414, 0.1454, 0.737], ["C", "2i", 0.2545, 0.6164, -0.0003], ["C", "2i", 0.2998, 0.1455, 0.614], ["C", "2i", 0.3634, 0.7809, 0.9906], ["C", "2i", 0.3615, 0.2186, 0.7976], ["C", "2i", 0.4151, 0.7066, 0.3844], ["C", "2i", 0.4699, 0.7067, 0.2626], ["C", "2i", 0.469, 0.2179, 0.5544], ["H", "2i", 0.0245, 0.4175, 0.8751], ["H", "2i", 0.042, 0.549, 0.3798], ["H", "2i", 0.0387, 0.2913, 1.006], ["H", "2i", 0.2105, 0.0882, 0.5648], ["H", "2i", 0.2735, 0.0297, 0.263], ["H", "2i", 0.2723, 0.508, 0.6589], ["H", "2i", 0.2701, 0.565, 0.913], ["H", "2i", 0.3164, 0.3159, 0.3386], ["H", "2i", 0.3047, 0.0221, 0.0707], ["H", "2i", 0.3124, 0.7905, 0.7423], ["H", "2i", 0.2834, 0.6499, 0.4321], ["H", "2i", 0.3186, 0.5122, 0.0522], ["H", "2i", 0.325, 0.2152, 0.8926], ["H", "2i", 0.3797, 0.6488, 0.2144], ["H", "2i", 0.512, 0.215, 0.4596], ["O", "2i", 0.4696, 0.2023, 0.0641], ["N", "2i", 0.2476, 0.9072, 0.0572]], "relaxed_in": "r²SCAN+rVV10", "starting_structure": "a measured one from the Crystallography Open Database"}, "values": {"sites": {"C1": {"Vzz_1e21_V_per_m2": 2.86, "asymmetry": 0.19}, "C2": {"Vzz_1e21_V_per_m2": 2.59, "asymmetry": 0.45}, "C3": {"Vzz_1e21_V_per_m2": 1.03, "asymmetry": 0.75}, "C4": {"Vzz_1e21_V_per_m2": -0.71, "asymmetry": 0.85}, "C5": {"Vzz_1e21_V_per_m2": -2.7, "asymmetry": 0.08}, "C6": {"Vzz_1e21_V_per_m2": 2.84, "asymmetry": 0.09}, "C7": {"Vzz_1e21_V_per_m2": 3.15, "asymmetry": 0.02}, "C8": {"Vzz_1e21_V_per_m2": 2.99, "asymmetry": 0.18}, "C9": {"Vzz_1e21_V_per_m2": 2.68, "asymmetry": 0.26}, "C10": {"Vzz_1e21_V_per_m2": 2.66, "asymmetry": 0.43}, "C11": {"Vzz_1e21_V_per_m2": 0.75, "asymmetry": 0.77}, "C12": {"Vzz_1e21_V_per_m2": 2.88, "asymmetry": 0.16}, "C13": {"Vzz_1e21_V_per_m2": 3.7, "asymmetry": 0.59}, "C14": {"Vzz_1e21_V_per_m2": 2.73, "asymmetry": 0.09}, "C15": {"Vzz_1e21_V_per_m2": 2.89, "asymmetry": 0.14}, "C16": {"Vzz_1e21_V_per_m2": 2.85, "asymmetry": 0.2}, "C17": {"Vzz_1e21_V_per_m2": 3.09, "asymmetry": 0.12}, "H1": {"Vzz_1e21_V_per_m2": 2.76, "asymmetry": 0.02, "isotope": "2H", "quadrupole_coupling_size_MHz": 0.191, "highest_NQR_line_MHz": 0.144}, "H2": {"Vzz_1e21_V_per_m2": 2.9, "asymmetry": 0.07, "isotope": "2H", "quadrupole_coupling_size_MHz": 0.2, "highest_NQR_line_MHz": 0.153}, "H3": {"Vzz_1e21_V_per_m2": 2.69, "asymmetry": 0.02, "isotope": "2H", "quadrupole_coupling_size_MHz": 0.186, "highest_NQR_line_MHz": 0.141}, "H4": {"Vzz_1e21_V_per_m2": 2.84, "asymmetry": 0.07, "isotope": "2H", "quadrupole_coupling_size_MHz": 0.197, "highest_NQR_line_MHz": 0.151}, "H5": {"Vzz_1e21_V_per_m2": 2.84, "asymmetry": 0.07, "isotope": "2H", "quadrupole_coupling_size_MHz": 0.196, "highest_NQR_line_MHz": 0.151}, "H6": {"Vzz_1e21_V_per_m2": 2.87, "asymmetry": 0.06, "isotope": "2H", "quadrupole_coupling_size_MHz": 0.198, "highest_NQR_line_MHz": 0.151}, "H7": {"Vzz_1e21_V_per_m2": 2.78, "asymmetry": 0.03, "isotope": "2H", "quadrupole_coupling_size_MHz": 0.192, "highest_NQR_line_MHz": 0.145}, "H8": {"Vzz_1e21_V_per_m2": 2.91, "asymmetry": 0.06, "isotope": "2H", "quadrupole_coupling_size_MHz": 0.201, "highest_NQR_line_MHz": 0.154}, "H9": {"Vzz_1e21_V_per_m2": 2.91, "asymmetry": 0.14, "isotope": "2H", "quadrupole_coupling_size_MHz": 0.201, "highest_NQR_line_MHz": 0.158}, "H10": {"Vzz_1e21_V_per_m2": 2.83, "asymmetry": 0.06, "isotope": "2H", "quadrupole_coupling_size_MHz": 0.196, "highest_NQR_line_MHz": 0.15}, "H11": {"Vzz_1e21_V_per_m2": 2.9, "asymmetry": 0.06, "isotope": "2H", "quadrupole_coupling_size_MHz": 0.2, "highest_NQR_line_MHz": 0.153}, "H12": {"Vzz_1e21_V_per_m2": 2.62, "asymmetry": 0.02, "isotope": "2H", "quadrupole_coupling_size_MHz": 0.181, "highest_NQR_line_MHz": 0.137}, "H13": {"Vzz_1e21_V_per_m2": 2.88, "asymmetry": 0.06, "isotope": "2H", "quadrupole_coupling_size_MHz": 0.199, "highest_NQR_line_MHz": 0.152}, "H14": {"Vzz_1e21_V_per_m2": 2.91, "asymmetry": 0.06, "isotope": "2H", "quadrupole_coupling_size_MHz": 0.201, "highest_NQR_line_MHz": 0.154}, "H15": {"Vzz_1e21_V_per_m2": 2.92, "asymmetry": 0.05, "isotope": "2H", "quadrupole_coupling_size_MHz": 0.202, "highest_NQR_line_MHz": 0.154}, "O": {"Vzz_1e21_V_per_m2": -14.1, "asymmetry": 0.3, "isotope": "17O", "quadrupole_coupling_size_MHz": 8.71, "highest_NQR_line_MHz": 2.57}, "N": {"Vzz_1e21_V_per_m2": -5.55, "asymmetry": 0.38, "Vzz_axis": "at 85° to the line to its nearest atom, an H", "isotope": "14N", "quadrupole_coupling_size_MHz": 2.74, "highest_NQR_line_MHz": 2.32}}}, "ground_state": {"method": "r²SCAN+rVV10", "program": "dft", "energy_above_hull_meV_per_atom": 156, "magnetic_order": "none"}, "notes_on_the_results": {"notes": ["By Löwdin's projections, N's p orbital along the axis of Vzz holds 1.55 electrons, and the two across it 1.25 each on average. These counts move charge from anions to cations, so they compare only between sites with like neighbours, and to about 0.03 electron. In our tests such counts followed large changes of a gradient, but not always those of about 10%.", "Where the asymmetry is near 1, Vzz's sign and axis say little.", "The remaining notes are on the crystal's structure and ground state.", "Its volume ends 8% smaller than in the measured structure from which it began. The calculation leaves out thermal and zero-point expansion."]}, "run_times": {"this_property": ["r²SCAN+rVV10 single point with electric field gradients (68 atoms, 80 k-points): 24 s on 16 vCPUs (Intel Xeon).", "r²SCAN+rVV10 single point (68 atoms, 80 k-points): 49 s on 16 vCPUs (AMD EPYC).", "Together these used 19 vCPU-minutes."]}}